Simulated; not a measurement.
{"formula": "BeCl2", "space_group": "Ibam", "property": "relaxed structure and ground state", "method": {"name": "r²SCAN+D4", "program": "dft", "in_general": "The crystal is relaxed with density functional theory in a plane-wave PAW code, using r²SCAN+D4, with spin. That is r²SCAN, a meta-GGA functional, with the D4 correction for dispersion forces. DFT starts from a learned potential's guess (PET-MAD or PET-OMat) where that lies near the starting structure, and from the starting structure too where the guess goes far. A few collinear magnetic orders are tried wherever a moment survives, and the relaxation keeps the starting symmetry unless such an order lowers it. All this is at 0 K, for perfectly ordered crystals, without zero-point energy, spin–orbit coupling or a Hubbard U. D4 adds an attraction between pairs of atoms, whose strength goes by their elements, their numbers of neighbours and their estimated charges, and a term for triples. For many elements the pairs' strength can change abruptly with the number of neighbours, which put steps of up to 40 meV per atom in the energies of their measured crystals as we scaled the cells. Such steps turned up with Be, Na, Mg, K, Ca, Cr, Mn, Fe, Co, Ni, Rb, Sr, Tc, Ru, Pd, In, Sn, Cs, Ba, Eu, Re, Os, Tl and Pb, though seldom with some of them. Smaller ones, of up to about 7 meV per atom, also turned up with some of the other elements, most often Mo and W."}, "notes": ["The dispersion term of r²SCAN+D4 can change abruptly with an atom's number of neighbours. As we scaled measured crystals' cells, this put steps of up to 23 meV per atom in the energies of some with Be. We didn't check this crystal or its elements' references for such a step. One could make its cell and energy wrong."], "values": {"volume_Å3_per_atom": 22.28, "density_g_per_cm3": 1.99, "formation_energy_eV_per_atom": -1.686, "band_gap_eV": 7.12, "least_direct_gap_eV": 7.4, "magnetic_order": "none"}, "structure": {"cell": {"a": 5.231, "b": 9.808, "c": 5.21}, "sites": [["Be", "4a", 0, 0, 0.25], ["Cl", "8j", 0.2096, 0.1121, 0]], "relaxed_in": "r²SCAN+D4", "starting_structure": "a measured one from the Crystallography Open Database", "before_relaxation": {"space_group": "Ibam", "cell": {"a": 5.285, "b": 9.807, "c": 5.227}, "sites": [["Be", "4a", 0, 0, 0.25], ["Cl", "8j", 0.207, 0.1117, 0]]}}, "measured": ["Measured at an unlisted temperature: a = 5.285 Å, b = 9.807 Å and c = 5.227 Å (Zhurnal Neorganicheskoi Khimii 45, 1619, 2000; COD 1526848). The relaxed volume is 1.3% smaller. In the measured cell, the relaxed fractional coordinates put every atom within 0.02 Å of its measured place."], "notes_on_the_results": {"notes": ["Relaxed BeCl₂: space group Ibam, 6 atoms in the primitive cell, 22.28 Å³ per atom, 1.99 g/cm³", "Neighbours: Be has 4 Cl at 2.03 Å [BeCl₄ tetrahedron, angles 100 to 114°]. Cl has 2 Be at 2.03 Å (80° apart). The shortest Be–Be distance is 2.61 Å.", "The strongest bonds, judged by their lengths, form chains, and the shortest contact between those is Cl–Cl at 3.75 Å.", "Formation energy: −1.686 eV per atom, from hcp Be (space group P6_3/mmc) and Cl₂ molecules.", "Magnetism: no moments survive from a start with parallel spins.", "Band gap (r²SCAN+D4): 7.12 eV, indirect, from a point near k = (0.53, 0, 0) to Γ. The least direct gap is 7.40 eV, at Γ. Here k is in the reciprocal axes of the conventional cell."]}, "run_times": {"this_calculation": ["r²SCAN+D4 single point (6 atoms, 72 k-points, spin-polarised): 5 s on 4 vCPUs (AMD EPYC).", "r²SCAN+D4 relaxation, 2 runs (6 atoms): 10 s (72 k-points, 7 steps) and 11 s (300 k-points, 3 steps) on 4 vCPUs (AMD EPYC).", "r²SCAN+D4 single point with band energies, 2 runs (6 atoms, 72 k-points): 5 s (bands at 11 k-points) and 8 s (bands at 96 k-points) on 4 vCPUs (AMD EPYC).", "Together these used 2.6 vCPU-minutes."]}}